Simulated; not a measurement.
{"formula": "Mg6RhCu2", "space_group": "P-3m1", "property": "relaxed structure and formation energy", "method": {"name": "r²SCAN", "program": "dft", "known_error": "On alloys and other crystals with few anions or none in our tests, it missed measured formation enthalpies by 0.05 eV per atom and volumes by 1.5% on average. Its competing phases and elements may have used any of our builds. Put on one zero, their energies agreed within 0.13 meV per atom in nine of ten, but about one magnetic run in fifty ended in another state."}, "notes": ["A learned potential took the relaxation's first steps, and DFT finished it. No distortion of lower symmetry was looked for, except any that an order of spins or orbitals brings, so the crystal may be unstable against one.", "The hull is built from a list of measured and predicted phases of these elements, in the same method. Most of those were relaxed by a learned potential and then loosely by DFT, which in a few left the potential's cell as it was.", "In our tests the cohesive energies of 22 transition metals missed by 0.4 eV per atom on average, and a compound carries its elements' errors in proportion.", "The states at the Fermi level are averaged over about 0.1 eV.", "A label such as Mg1 counts that element's sites, in the structure's order.", "The formation energy is relative to hcp Mg, fcc Rh and fcc Cu.", "Our list of phases has no other structure of this formula, so none was compared."], "structure": {"cell": {"a": 4.558, "c": 8.533}, "sites": [["Mg", "2c", 0, 0, 0.3004], ["Mg", "2d", "1/3", "2/3", 0.09], ["Mg", "2d", "1/3", "2/3", 0.4464], ["Rh", "1a", 0, 0, 0], ["Cu", "2d", "1/3", "2/3", 0.7724]], "relaxed_in": "r²SCAN", "before_relaxation": {"source": "a calculated one from the Alexandria database", "space_group": "P-3m1", "cell": {"a": 4.601, "c": 8.574}, "sites": [["Mg", "2c", 0, 0, 0.3023], ["Mg", "2d", "1/3", "2/3", 0.0903], ["Mg", "2d", "1/3", "2/3", 0.4473], ["Rh", "1a", 0, 0, 0], ["Cu", "2d", "1/3", "2/3", 0.7721]]}}, "values": {"formation_energy_eV_per_atom": -0.111, "energy_above_hull_meV_per_atom": 107, "cohesive_energy_eV_per_atom": 2.72, "band_gap_eV": 0.0, "states_at_fermi_level_per_eV_per_atom": 0.36, "unenhanced_sommerfeld_coefficient_mJ_per_K2_per_mol_of_atoms": 0.85, "density_g_per_cm3": 4.06, "volume_Å3_per_atom": 17.06, "magnetic_order": "none", "dimensions_of_bonding": 3, "is_polar": false, "nearest_neighbours_Å": {"Mg–Rh": 2.56, "Mg–Cu": 2.7}, "neighbours": {"Mg1": "1 Rh at 2.56 Å, 3 Cu at 2.70 Å and 6 Mg (3 at 2.91 and 3 at 3.19 Å)", "Mg2": "4 Cu (1 at 2.71 and 3 at 2.88 Å), 3 Rh at 2.74 Å and 7 Mg (1 at 3.04, 3 at 3.05 and 3 at 3.19 Å)", "Mg3": "4 Cu (1 at 2.78 and 3 at 3.23 Å) and 7 Mg (3 at 2.79, 3 at 2.91 and 1 at 3.04 Å)", "Rh": "8 Mg (2 at 2.56 and 6 at 2.74 Å) [cube]", "Cu": "11 Mg at 2.70 to 3.23 Å"}, "shortest_distances_of_other_pairs_Å": {"Rh–Cu": 3.27}, "lowest_mixture_of_other_formulas": [{"formula": "Mg44Rh7", "space_group": "F-43m", "share_of_atoms": 0.436, "formation_energy_eV_per_atom": -0.228, "structure_is_from": "the Materials Project"}, {"formula": "Mg4RhCu", "space_group": "I422", "share_of_atoms": 0.308, "formation_energy_eV_per_atom": -0.281, "structure_is_by_analogy": true}, {"formula": "MgCu2", "space_group": "Fd-3m", "share_of_atoms": 0.256, "formation_energy_eV_per_atom": -0.126, "structure_is_from": "the Materials Project"}], "energy_above_that_mixture_meV_per_atom": 107}, "notes_on_the_results": {"notes": ["No lower state came from starting with parallel or opposed spins."]}, "run_times": {"relaxation_and_ground_state": ["The learned potential PET-MAD, first guess at the structure, which DFT may not use (9 atoms): 13 s on 4 vCPUs (AMD EPYC).", "r²SCAN single point, 7 runs (9 atoms): from 8 s (243 k-points, spin-polarised, light settings) to 24 s (726 k-points) on 4 vCPUs, summing to 83 s.", "r²SCAN single point, 3 runs (18 atoms, 128 k-points, spin-polarised, light settings): 7 to 12 s each on 16 vCPUs (AMD EPYC), summing to 30 s.", "r²SCAN relaxation (9 atoms, 320 k-points, 4 steps): 8 s on 16 vCPUs (Intel Xeon).", "r²SCAN single point with band energies (9 atoms, 375 k-points, bands at 208 k-points): 31 s on 16 vCPUs (Intel Xeon).", "Together these used 25 vCPU-minutes."]}}